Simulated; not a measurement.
{"formula": "TaNiB", "space_group": "Cmcm", "property": "surface energy and work function", "of": {"face": "(1 1 0)", "termination": "Ta, with Ni at 0.62 Å beneath it as cut"}, "method": {"name": "r²SCAN on a slab", "program": "dft", "known_error": "In our r²SCAN tests, work functions were 0.2 eV too low on average and up to 0.7 (37 faces of 16 crystals), and five elements' mean surface energies within 21% of measurement; compounds' are untested."}, "notes": ["The slab has no spin, so any moment that Ni would take up at the face is left out.", "The surface stress is rough: in our test on one face of a metal, it went from 0.8 to 1.9 N/m with the mesh and the thickness.", "The cut breaks 28.9 Ta–B (2.39 to 2.41 Å), 19.3 Ta–Ni (2.63 Å), 19.3 Ta–Ta (3.03 to 3.27 Å) and 9.6 Ni–Ni (2.54 Å) bonds per nm², for the two new faces together.", "The slab is bare and stoichiometric. A learned potential (PET-OMat) chose its cut and starting positions, from which r²SCAN relaxed it. A reconstruction may have been missed, and no other thickness was tried.", "The values leave out spin–orbit coupling.", "The remaining notes are on the crystal's structure and ground state.", "A real form can lie above another if it is made at high pressure or temperature. DFT can also misrank two forms, as r²SCAN puts rutile above anatase, and hcp Co above bcc."], "caution": "The crystal's structure or ground state is in some doubt; see the notes after the results.", "structure": {"cell": {"a": 3.266, "b": 13.212, "c": 3.053}, "sites": [["Ta", "4c", 0, 0.0989, 0.25], ["Ni", "4c", 0, 0.2958, 0.25], ["B", "4c", 0, 0.4646, 0.25]], "relaxed_in": "r²SCAN", "starting_structure": "a calculated one from the Materials Project", "slab": {"atoms": 30, "thickness_A": 15.9, "surface_cell": {"a": 3.05, "b": 6.8, "gamma": 90.0}}}, "values": {"surface_energy_J_per_m2": 3.87, "work_function_eV": 3.98, "tensile_surface_stress_averaged_over_directions_N_per_m": 1.4, "outer_atoms_move_out_from_slab_middle_A": {"Ta": -0.17}}, "ground_state": {"method": "r²SCAN", "program": "dft", "energy_above_hull_meV_per_atom": 31, "magnetic_order": "none"}, "notes_on_the_results": {"notes": ["The remaining notes are on the crystal's structure and ground state.", "The crystal lies 31 meV per atom above another structure of this formula, one from our own calculations in space group Pnma."]}, "run_times": {"this_property": ["The learned potential PET-OMat, first guess at the structure, which DFT may not use (6 atoms): 8 s on 4 vCPUs (Intel Xeon).", "The learned potential PET-OMat, screening and relaxations of candidate slabs, 4 runs (at most 112 atoms): from 28 s (1 face) to 2.1 min (13 faces) on 16 vCPUs (AMD EPYC), summing to 3.9 min.", "r²SCAN relaxation in a fixed cell, 3 runs (cell with vacuum): from 14 s (12 atoms, 144 k-points, 4 steps) to 47 s (42 atoms, 36 k-points, 5 steps) on 16 vCPUs (AMD EPYC), summing to 1.7 min.", "r²SCAN single point, 3 runs: from 30 s (6 atoms, 3,060 k-points) to 36 s (6 atoms, 3,024 k-points) on 4 vCPUs (AMD EPYC), summing to 99 s.", "r²SCAN single point, 3 runs: from 9 s (6 atoms, 3,600 k-points) to 64 s (42 atoms, 90 k-points, cell with vacuum) on 16 vCPUs (AMD EPYC), summing to 1.9 min.", "Together these used 2.1 vCPU-hours.", "These runs were for 3 cuts of its faces together."]}}